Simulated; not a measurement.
{"formula": "MgAl2S4", "space_group": "Fd-3m", "property": "effective masses", "method": {"name": "r²SCAN without spin–orbit coupling or phonons, as the bare bands' conductivity masses, averaged over each edge's carriers at 300 K", "program": "The DFT code and BoltzTraP2 26.3.1", "known_error": "In our tests against HSE06 with spin–orbit coupling, r²SCAN's mean masses were 8% off for the electrons of 12 semiconductors and 13% off for the holes of nine, which were mostly too light."}, "notes": ["The distance to the next band is the least at one k-point, among the states within 0.1 eV of the edge.", "Coordinates of k are in the reciprocal axes of the conventional cell.", "The remaining notes are on the crystal's structure and ground state.", "The gap in r²SCAN is typically 20 to 30% too narrow, by our tests."], "structure": {"origin_choice": 2, "cell": {"a": 10.183}, "sites": [["Mg", "8a", 0.125, 0.125, 0.125], ["Al", "16d", 0.5, 0.5, 0.5], ["S", "32e", 0.2619, 0.2619, 0.2619]], "relaxed_in": "r²SCAN", "starting_structure": "a calculated one from the Alexandria database"}, "values": {"electron_mass_mₑ": 0.41, "electron_density_of_states_mass_mₑ": 0.84, "effective_density_of_conduction_states_at_300_K_per_cm3": 1.9e+19, "conduction_bottom_at": "Γ", "distance_to_the_next_conduction_band_eV": 0.0, "hole_mass_mₑ": 1.0, "hole_density_of_states_mass_mₑ": 7.5, "effective_density_of_valence_states_at_300_K_per_cm3": 5.2e+20, "valence_top_at": "near k = (0.4, 0.4, 0)", "distance_to_the_next_valence_band_eV": 0.0}, "ground_state": {"method": "r²SCAN", "program": "dft", "energy_above_hull_meV_per_atom": 19, "magnetic_order": "none"}, "notes_on_the_results": {"notes": ["Three bands meet at the conduction bottom, to within 5 meV.", "The remaining notes are on the crystal's structure and ground state.", "The crystal lies 19 meV per atom above another structure of this formula, a measured one (COD 1536643) in space group Pnma."]}, "run_times": {"this_property": ["r²SCAN single point with band energies, 2 runs (14 atoms, 4×4×4 k-mesh): 7 s (bands at 1 k-point) and 9 s (bands at 16 k-points) on 4 vCPUs (AMD EPYC).", "r²SCAN single point with band energies, 5 runs (14 atoms, 4×4×4 k-mesh): from 7 s (bands at 84 k-points) to 17 s (bands at 320 k-points) on 16 vCPUs (AMD EPYC), summing to 53 s.", "BoltzTraP2, band interpolation and Boltzmann transport (14 atoms, 9 bands, 574 irreducible k-points): 16 s on 4 vCPUs (AMD EPYC).", "Together these used 16 vCPU-minutes."]}}